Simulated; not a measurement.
{"formula": "CuGaSnS4", "space_group": "I-4", "property": "band gap under pressure", "method": {"name": "r²SCAN, from cells of slightly less and more volume with the shape and atoms relaxed, at 0 K", "program": "dft", "known_error": "In our tests of r²SCAN on nine mostly stiff crystals without moments, the gap's dE/d ln V was on average 1.0 eV from the measured one and its dE/dP 7 meV per GPa, though a soft crystal's error per GPa can be many times that."}, "notes": ["The slopes leave out spin–orbit coupling, which can change them.", "The remaining notes are on the crystal's structure and ground state.", "r²SCAN puts Cu's and Ag's filled d levels too high, so such a compound's gap is typically 0.6 to 1.1 eV too narrow, and can close."], "values": {"gap_slope_with_pressure_meV_per_GPa": 52.4, "gap_slope_with_log_volume_eV": -2.34, "least_direct_gap_slope_with_log_volume_eV": -2.34, "hydrostatic_bulk_modulus_GPa": 44.7}, "structure": {"cell": {"a": 5.425, "c": 10.465}, "sites": [["Cu", "2a", 0, 0, 0], ["Ga", "2c", 0, 0.5, 0.25], ["Sn", "2b", 0, 0, 0.5], ["S", "8g", 0.2387, 0.2416, 0.8676]], "relaxed_in": "r²SCAN", "starting_structure": "a calculated one, made by putting other elements into a structure from the Materials Project or the Crystallography Open Database and relaxing it with the learned potential PET-OMat"}, "ground_state": {"method": "r²SCAN", "program": "dft", "energy_above_hull_meV_per_atom": 32, "band_gap_eV": 1.29, "band_gap_with_spin_orbit_eV": 1.27, "magnetic_order": "none"}, "notes_on_the_results": {"notes": ["With 2% less and more volume (steps of 0.02 in ln V), and the shape and atoms relaxed, the pressure changes by +0.94 and −0.85 GPa, which is a bulk modulus of 44.7 GPa. Each 1% of volume changes a by 0.39% and c by 0.22%.", "The r²SCAN gap changes by +47 meV when squeezed and by −47 meV when stretched, so dE/d ln V is −2.34 eV and dE/dP is 52.4 meV per GPa.", "The gap stays direct, so the least direct gap has nearly the same slope."]}, "run_times": {"this_property": ["r²SCAN relaxation in a fixed cell, 3 runs (7 atoms, 245 k-points): from 20 s (2 steps) to 37 s (4 steps) on 4 vCPUs (Intel Xeon), summing to 82 s.", "r²SCAN relaxation in a fixed cell, 2 runs (7 atoms, 245 k-points): 5 s (1 step) and 8 s (3 steps) on 16 vCPUs (AMD EPYC).", "r²SCAN single point with band energies, 3 runs (7 atoms, 75 k-points, bands at 24 k-points): 7 to 8 s each on 4 vCPUs (AMD EPYC), summing to 23 s.", "Together these used 10 vCPU-minutes."]}}